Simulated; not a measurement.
{"formula": "ScHfTaO6", "space_group": "P4_2nm", "property": "effective masses", "method": {"name": "r²SCAN without spin–orbit coupling or phonons, as the bare bands' conductivity masses, averaged over each edge's carriers at 300 K", "program": "The DFT code and BoltzTraP2 26.3.1", "known_error": "In our tests against HSE06 with spin–orbit coupling, r²SCAN's mean masses were 8% off for the electrons of 12 semiconductors and 13% off for the holes of nine, which were mostly too light."}, "notes": ["A carrier's mass is the harmonic mean over directions.", "The distance to the next band is the least at one k-point, among the states within 0.1 eV of the edge.", "Spin–orbit coupling on its heavy atoms can change the masses markedly.", "Coordinates of k are in the reciprocal axes of the conventional cell.", "The remaining notes are on the crystal's structure and ground state.", "In a wide-gap oxide of Ti, V, Nb, Ta, Mo or W, the gap in r²SCAN is typically 0 to 15% below the measured edge of absorption, by our tests."], "structure": {"cell": {"a": 4.789, "c": 9.481}, "sites": [["Sc", "2a", 0, 0, 0], ["Hf", "2a", 0, 0, 0.3329], ["Ta", "2a", 0, 0, 0.6671], ["O", "4c", 0.1904, 0.1904, 0.5073], ["O", "4c", 0.1931, 0.1931, 0.8248], ["O", "4c", 0.2046, 0.2046, 0.1698]], "relaxed_in": "r²SCAN", "starting_structure": "a calculated one from the Alexandria database"}, "values": {"electron_mass_mₑ": 1.8, "electron_masses_by_direction_mₑ": {"in the ab plane": 2.4, "along c": 1.2}, "electron_density_of_states_mass_mₑ": 6.1, "effective_density_of_conduction_states_at_300_K_per_cm3": 3.8e+20, "conduction_bottom_at": "near k = (0.25, 0, 0)", "distance_to_the_next_conduction_band_eV": 0.0, "hole_mass_mₑ": 2.1, "hole_masses_by_direction_mₑ": {"in the ab plane": 1.9, "along c": 2.3}, "hole_density_of_states_mass_mₑ": 2.1, "effective_density_of_valence_states_at_300_K_per_cm3": 7.5e+19, "valence_top_at": "Γ", "distance_to_the_next_valence_band_eV": 0.25}, "ground_state": {"method": "r²SCAN", "program": "dft", "energy_above_hull_meV_per_atom": 29, "magnetic_order": "none"}, "run_times": {"this_property": ["r²SCAN single point with band energies, 2 runs (18 atoms, 75 k-points): 10 s (bands at 1 k-point) and 24 s (bands at 32 k-points) on 4 vCPUs (AMD EPYC).", "r²SCAN single point with band energies, 5 runs (18 atoms, 75 k-points): from 22 s (bands at 175 k-points) to 55 s (bands at 320 k-points) on 16 vCPUs (AMD EPYC), summing to 2.7 min.", "BoltzTraP2, band interpolation and Boltzmann transport (18 atoms, 7 bands, 571 irreducible k-points): 14 s on 4 vCPUs (AMD EPYC).", "Together these used 46 vCPU-minutes."]}}